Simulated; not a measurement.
{"step": "HMe-amd* → Me-amd* + H*", "abbreviations": {"HMe-amd": "N,N'-dimethylacetamidine, C4H10N2", "Me-amd": "N,N'-dimethylacetamidinate, C4H9N2"}, "face": "CoSi₂(111)", "about": "Part of a network of reactions for the thermal atomic layer deposition of CoSi2 on itself. The slab was cut from the crystal at rev-vdW-DF2's lattice (a = 5.349 Å), and is 10.7 Å thick, with its lowest 50% of atoms held and Si outermost. In rev-vdW-DF2 it had the lowest surface energy of 18 endings of 9 low-index faces that aren't polar, each in its smallest cell, at chemical potentials midway between those of the film's equilibria with its two neighbouring solids. In rev-vdW-DF2's tests of this slab with Cl, CO and an adatom, a finer k-mesh than the energies' moved an energy of adsorption by up to 0.02 eV (1.6%), a wider cell (where the site was the same) by 0.01 eV (1.2%), and more held layers by 0.09 eV (7.5%), where the percentages are of those energies' mean size.", "method": "Plane-wave PAW DFT in our DFT code. rev-vdW-DF2 made the structures and vibrations, from starts that learned potentials proposed, and r²SCAN+rVV10, optB88-vdW and RPBE are single points on those structures. optB88-vdW is close kin to rev-vdW-DF2, so their agreement shows little, and RPBE has no dispersion, so it binds large fragments too weakly. A star marks what is adsorbed. Each fragment is alone in its cell on a clean face, where a film that grows is crowded and rough. Energies are electronic, with no zero-point energy unless they say so. The slab is Co36Si72, with its lowest 54 atoms held, in a cell of 1.12 nm² by 30 Å, with a dipole correction. Its k-mesh is 2×2 shifted for structures and 3×3 shifted for energies, which are extrapolated from a Gaussian smearing of 0.2 eV. Each energy had a search for lower electronic states. rev-vdW-DF2's also tested for a magnet, and the other methods have spin only where it found one. Wavenumbers are with the slab held still, so by the reduced mass the stretch of a bond to one of its atoms is too low, by up to about half where that atom is much the lighter. Reactants and products are each at their lowest found, and apart, from runs that aren't among those timed here. Free molecules and solids were relaxed in rev-vdW-DF2 too, in cells and meshes of their own, and each method has one cutoff for them and the slab. Atoms count as bonded within 1.22 times the sum of their covalent radii plus 0.1 Å, and hollows of different stacking aren't told apart.", "search": "The learned potential PET-MAD began 18 scans and 40 guesses with the bonds half made, and refined the lowest, which it also tried at 24 other places. Another learned potential climbed from 32 copies of the lowest tops. DFT tried 4 of the lowest paths, and a lower one may exist. Moves between sites and conformers are taken to be faster than the step. One calculator jumped between all these structures, which is the likely cause of any warning on its trajectory's energy.", "known_errors": ["Against 15 barriers of small molecules on Ru, Rh, Ir and NiAl, derived from measurements (three are those of functionals that match molecular beams, one of them RPBE), the mean absolute error was 0.41 eV (46% of the mean size) in rev-vdW-DF2, 0.50 (55%) in r²SCAN+rVV10, 0.35 (39%) in optB88-vdW and 0.16 (18%) in RPBE. On average rev-vdW-DF2 put the 7 from the gas 0.56 eV (77%) too low, the 5 splittings on the surface 0.29 eV (31%) too low and the 3 recombinations 0.28 eV (22%) too high. In rev-vdW-DF2, 29 differences between them of over 0.2 eV (0.87 on average) were 58% off, and 86% had the right sign. So rev-vdW-DF2 missed our pass mark (0.2 eV and 25%, with differences under 50% off and 85% right in sign). RPBE met it. Trends between faces are barely tested. No measured case had a halogen, a precursor or a large ligand, or was on Mo or a silicide.", "A random 162 steps were searched again on PET-MAD alone, about three times as hard and from another seed. In rev-vdW-DF2 its top was over 0.1 eV lower (about 14% of a typical barrier) in 24, and that much higher in 11. Only 10 of the lower ones were converged saddles that lead to the products, and those were at most 0.5 eV lower.", "As a test of the program alone, VASP made r²SCAN+rVV10 single points on the same structures for 1099 steps of smaller fragments without spin. Its barriers differed from our DFT code's by a mean 0.004 eV (0.6% of their mean size), and by at most 0.03."], "outcome": "The top is a saddle that was converged on DFT's forces, with a negative curvature along its mode. DFT relaxations from its two sides gave the structures before and after it. Those could stop at 0.05 eV/Å, so either may be a shelf and no true minimum.", "top_above_the_reactants_eV": {"rev-vdW-DF2": 0.83, "r²SCAN+rVV10": 0.74, "optB88-vdW": 0.91, "RPBE": 1.21, "range": "0.47 eV, 51% of their mean size (0.17 eV without RPBE)"}, "top_above_the_free_molecule_eV": {"rev-vdW-DF2": -0.7, "r²SCAN+rVV10": -1.0, "optB88-vdW": -0.65, "RPBE": 0.67, "range": "1.67 eV, 221% of their mean size (0.35 eV without RPBE)", "signs": "differ, but only by RPBE's"}, "reaction_energy_eV": {"rev-vdW-DF2": -0.36, "r²SCAN+rVV10": -0.58, "optB88-vdW": -0.31, "RPBE": -0.05, "range": "0.53 eV, 163% of their mean size (0.27 eV without RPBE)", "signs": "agree"}, "rates": {"about": "By transition-state theory, at kT/h over the highest in free energy of the top and the two sides, with no tunnelling, diffusion or count of equivalent paths. Where two fragments meet, a constant is per site, and is to be multiplied by both coverages. The adsorbate's atoms vibrate harmonically on a rigid slab, with imaginary modes and those under 50 cm⁻¹ raised to that, which understates the entropy of what is loosely bound.", "°C": [200, 300, 400], "forward": {"rev-vdW-DF2_zero_point_change_to_the_top_eV": -0.22, "rev-vdW-DF2_prefactor_over_the_top_at_300_°C_per_s": "7.7e+11", "log10_rate_constant_per_s": {"rev-vdW-DF2": [5.3, 6.5, 7.3], "r²SCAN+rVV10": [6.2, 7.3, 8.0], "optB88-vdW": [4.4, 5.8, 6.7], "RPBE": [1.3, 3.2, 4.5], "range": [4.9, 4.1, 3.5], "range_without_RPBE": [1.8, 1.5, 1.3]}}, "backward": {"rev-vdW-DF2_zero_point_change_to_the_top_eV": -0.1, "rev-vdW-DF2_prefactor_over_the_top_at_300_°C_per_s": "6.9e+12", "log10_rate_constant_per_s": {"rev-vdW-DF2": [1.2, 3.3, 4.7], "r²SCAN+rVV10": [-0.2, 2.1, 3.8], "optB88-vdW": [0.9, 3.0, 4.5], "RPBE": [0.5, 2.7, 4.3], "range": [1.4, 1.2, 0.9], "range_without_RPBE": [1.4, 1.2, 0.9]}}, "from_the_gas": {"about": "Of an ideal gas that is trapped at every collision, and then either leaves or takes this step, on 15 sites a nm².", "collisions_per_site_and_s_at_10_Pa": [8700.0, 7900.0, 7300.0], "log10_chance_per_collision": {"rev-vdW-DF2": [0.0, 0.0, -0.2], "r²SCAN+rVV10": [0.0, 0.0, 0.0], "optB88-vdW": [0.0, -0.1, -0.3], "RPBE": [-11.9, -10.8, -9.9], "range": [11.9, 10.8, 9.9], "range_without_RPBE": [0.0, 0.1, 0.3]}}}, "in_rev-vdW-DF2": {"apart": {"HMe-amd*": "N to 1 Si", "Me-amd*": "N to 1 Co; N to 1 Si", "H*": "H to 1 Co and 1 Si"}, "along_the_path": {"before": {"eV_against_the_top_on_the_structures_mesh": -0.47, "parting_N11–H12_Å": 1.04, "bonded": "N to 1 Co and 1 Si"}, "top": {"eV_against_the_top_on_the_structures_mesh": 0.0, "parting_N11–H12_Å": 1.47, "bonded": "N to 1 Co and 1 Si; H to 1 Co"}, "after": {"eV_against_the_top_on_the_structures_mesh": -0.2, "parting_N11–H12_Å": 2.37, "bonded": "N to 1 Co and 1 Si; H to 1 Co and 1 Si"}}, "at_the_top": {"bonds_to_the_slab_Å": {"N5–Si(s)": [1.84], "N5–Co(s)": [2.19], "H12–Co(s)": [1.75]}, "own_bonds_Å": {"C1–N5": 1.48, "N5–C6": 1.42, "C6–C7": 1.5, "C6–N11": 1.28, "N11–C13": 1.45}, "bader_charge_e": -0.46, "bader_charges_e": {"C1": 0.29, "N5": -1.32, "C6": 0.99, "C7": 0.01, "N11": -1.12, "C13": 0.33}, "work_function_eV": {"clean": 5.15, "with_it": 3.75}, "d_band_centre_of_the_bonded_atoms_when_clean_eV": -1.26, "largest_move_of_a_slab_atom_Å": 0.24, "wavenumbers_cm-1": "948i 56 93 114 144 151 174 202 216 236 269 316 331 366 550 560 606 667 789 926 945 992 1014 1068 1089 1097 1116 1139 1236 1343 1382 1394 1411 1414 1424 1424 1435 1447 1628 2913 2917 2932 2975 2991 2995 2998 3031 3043", "structure_Å": "C1 0.00 0.00 2.29; H2 -0.55 0.71 1.66; H3 0.81 0.55 2.79; H4 -0.70 -0.42 3.04; N5 0.54 -1.09 1.45; C6 1.25 -2.02 2.28; C7 2.38 -1.51 3.11; H8 2.06 -1.42 4.17; H9 2.75 -0.54 2.76; H10 3.22 -2.23 3.09; N11 0.80 -3.22 2.31; H12 0.10 -3.57 1.07; C13 1.42 -4.27 3.10; H14 1.01 -5.24 2.77; H15 2.52 -4.30 2.98; H16 1.18 -4.14 4.16; Co(s) 1.54 -0.60 -0.44; Si(s) -0.48 -1.72 0.04; Co(s) -0.35 -3.85 -0.60"}}, "notes": ["No barrier was sought between the gas and its adsorbed state."], "run_times": ["a search for a fragment's poses with the learned potential PET-MAD (124 atoms): 1,457 s on 16 vCPUs (Intel Xeon).", "a search for a step's saddles with the learned potential PET-MAD (124 atoms): 1,709 s on 16 vCPUs (AMD EPYC).", "rev-vdW-DF2 search for a saddle and its ends in our DFT code, with the learned potential PET-MAD choosing the steps, 2 runs (124 atoms): 436 to 1,095 s each on 16 vCPUs (AMD EPYC).", "rev-vdW-DF2 relaxation of a slab in our DFT code (108 atoms): 32 s on 16 vCPUs (AMD EPYC).", "rev-vdW-DF2 single point on a slab in our DFT code, with a search for lower electronic states, 3 runs (108 to 124 atoms): 27 to 418 s each on 16 vCPUs (AMD EPYC).", "r²SCAN+rVV10 single point on a slab in our DFT code, with a search for lower electronic states, 2 runs (108 to 124 atoms): 159 to 244 s each on 16 vCPUs (AMD EPYC).", "optB88-vdW single point on a slab in our DFT code, with a search for lower electronic states, 2 runs (108 to 124 atoms): 43 to 94 s each on 16 vCPUs (AMD EPYC, Intel Xeon).", "RPBE single point on a slab in our DFT code, with a search for lower electronic states, 2 runs (108 to 124 atoms): 38 to 62 s each on 16 vCPUs (AMD EPYC, Intel Xeon).", "searches for saddles and their ends with a learned potential, and not DFT (124 atoms): 26 s on one shared H100.", "rev-vdW-DF2 force constants of an adsorbate by finite differences in our DFT code, 3 runs (124 atoms): 503 to 971 s each on 16 vCPUs (AMD EPYC)."]}